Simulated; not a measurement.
{"formula": "CeHBr", "space_group": "R-3m", "property": "orbital make-up of the electronic states", "method": {"name": "r²SCAN+rVV10, with Löwdin's projections of the states", "program": "our DFT code", "known_error": "In our tests on 61 crystals, our DFT code and VASP agreed within 0.05 eV on a centre and 1 point on a share nine times in ten, but another choice of orbitals often changes a share by 10 to 60% of itself, and typically moves a centre by 0.1 eV, or by 0.3 for an early metal's d and 0.7 for a metal's p."}, "notes": ["Our DFT code projects the states on free atoms' orbitals, made orthogonal by Löwdin's method, and our own script averages over energy, so counts and shares are approximate.", "A shell's centre is the mean energy of the middle 80% of its filled states, over all its element's atoms, and its marks are the means around their 10% and 90% points. Its count includes its share of the bonds, so a formally empty shell has one too.", "Energies are from the Fermi level, and states are counted down to −12 eV, or −17 for Ce 5d and Br 4p. A shell may have gaps between its marks, so its centre is a mean and needn't be a level. Weight in a distant band can pull a mark far out, and the centre too.", "Densities of states are of both spins, and are converged to about 5%, except beside narrow peaks and in dips. Those at the Fermi level are averaged over about 0.1 eV, so beside a steep edge they take in its tail.", "The rest of the states lies in shells that aren't named, such as most elements' outer s, or in no orbital, as between the atoms. Most metals' empty p shells aren't projected on, so their neighbours' counts and shares take in part of that weight.", "The d shell of Ce is wide enough to take in part of the neighbours' states, so its weight in the filled states and at the Fermi level can be too high.", "These states are calculated without spin–orbit coupling, which would split Br 4p and Ce 4f.", "The remaining notes are on the crystal's structure and ground state.", "r²SCAN leaves the 4f electron of trivalent Ce at the Fermi level, which can make an insulator a metal. A partly filled 4f shell has several states in r²SCAN, and a calculation can end in one that is up to 0.1 eV per atom above the lowest.", "Without a U, r²SCAN+rVV10 can turn an insulating oxide or halide with moments into a metal.", "r²SCAN+rVV10 can give a metal moments that are too large, or that the real one lacks, and can choose the wrong order."], "caution": "Some of these results are doubtful; see the notes after them.", "structure": {"cell": {"a": 4.063, "c": 29.456}, "sites": [["Ce", "6c", 0, 0, 0.1172], ["H", "6c", 0, 0, 0.1973], ["Br", "6c", 0, 0, 0.3859]], "relaxed_in": "r²SCAN+rVV10", "starting_structure": "a calculated one from the Open Quantum Materials Database"}, "values": {"filled_shells": {"Ce 5d": {"electrons_per_atom": 1.9, "centre_eV": -3.66, "lower_mark_eV": -7.1, "upper_mark_eV": -0.8}, "Ce 4f": {"electrons_per_atom": 1.2, "centre_eV": -0.86, "lower_mark_eV": -2.6, "upper_mark_eV": -0.5}, "H 1s": {"electrons_per_atom": 1.1, "centre_eV": -5.08, "lower_mark_eV": -6.1, "upper_mark_eV": -4.2}, "Br 4p": {"electrons_per_atom": 5.3, "centre_eV": -5.08, "lower_mark_eV": -6.0, "upper_mark_eV": -4.4}}, "states_at_the_fermi_level_per_eV_per_atom": 0.3, "mean_states_per_eV_per_atom_in_ranges_from_the_fermi_level": {"−1.5 to 0 eV": 0.45, "−0.3 to 0 eV": 0.14, "0 to 0.3 eV": 3.2, "0 to 1.5 eV": 2.81}, "shares_at_the_fermi_level_percent": {"Ce 4f": 85, "Ce 5d": 12, "Br 4p": 1, "the rest": 1}, "states_at_the_fermi_level_per_eV_per_atom_of_its_element": {"Ce 5d": 0.11, "Ce 4f": 0.76, "H 1s": 0.001, "Br 4p": 0.006}}, "ground_state": {"method": "r²SCAN+rVV10", "program": "our DFT code", "energy_above_hull_meV_per_atom": 0, "magnetic_order": "antiferromagnetic"}, "notes_on_the_results": {"notes": ["Averaged over about 0.1 eV, the curve that gives the ranges' means has 1.270 at its own Fermi level, so the figures at the Fermi level depend much on how the states are smeared and sampled.", "Within 1.5 eV of the Fermi level the density of states, per eV and atom and averaged over about 0.1 eV, is highest (5.16) at +1.20 eV. It stays above half of that from +0.68 to +1.33 eV. Unaveraged, it is under 0.002, as in a gap or a very light band, from about −3.95 to −1.35 eV.", "The remaining notes are on the crystal's structure and ground state.", "In its magnetic order, a distortion strains the crystal by up to 0.3% and shifts atoms by up to 0.02 Å, which is averaged out in the structure that is given."]}, "run_times": {"this_property": ["Our DFT code, r²SCAN+rVV10 single point with density of states (12 atoms, 180 k-points, 1,120-point k-mesh for the density of states, spin-polarised): 3.3 min on 16 vCPUs (Intel Xeon)."]}}